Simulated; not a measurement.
{"material": "Au(001) on W₂C(111) (ζ-Fe₂N structure)", "family": "metal films on conducting carbides and nitrides", "design": {"metal": "Au(001)", "substrate": "W2C(111)"}, "interface": "Au(001) on W₂C(111) (ζ-Fe₂N structure)", "metal_structure": "fcc", "model": "A clean film on a clean face, at 0 K. It is strained to a common cell with at least six of its atoms to a layer, and never to a smaller one or a multiple of that, even where the two lattices match, so it usually meets the face at many different sites. The work of adhesion is the work to part them, or twice the metal's surface energy if that is less. The contact angle follows from it by the Young–Dupré equation.", "method": "r²SCAN+rVV10 with PAW at 450 eV, in the DFT code. The learned potential PET-MAD searched for the face's reconstruction and the film's placing, and DFT relaxed the lowest that it found, with the ceramic's lower half held and the film's outer layers rigid. There is no dipole correction. Each material's crystal and surface energy, and an insulator's band edges, were calculated once beforehand, and aren't among this design's timed runs.", "check_against_measurements": {"summary": "The work of adhesion was compared with published wetting, mostly read at second hand (Samsonov 1980, Xiao 1996, Nicholas 1998, Frage 2002, and others). Nearly all is of liquid drops, whose works were divided by 0.78, the median ratio of the liquids' measured tensions to the calculated surface energies. Only six pairs on these crystals were scored, too few for a verdict. Changes between Ag, Cu, Co and Ni on TiN were 0.89 J/m² off, against 1.68 for predicting none. The one change of substrate was 2.7 J/m² off, against a single doubtful angle for Co on ZrN, so the least change is supported only for a change of metal. On TiN and TiC, Ag, Cu, Co and Sn came out 0.5 to 1.2 J/m² too high. Pairs that reacted in the laboratory or were disputed were left out, though some are allowed here, such as Co on TiC. The angle was not scored, and the height is unchecked. Those six are all on the rock salt structure. Two that were found later, Cu on Mo₂C and Ag on Ti₂SnC, were missed by 0.1 and 0.2 J/m². The second was calculated to wet fully, so its value is just twice silver's surface energy. The other structures are unchecked, as are films of Sb, Bi and compounds.", "properties": {"work of adhesion": {"bar": "missed, with an error in a change of 1.30 J/m² where at most 0.45 was allowed, on 4 independent changes where 8 were needed", "least_change_taken_as_resolved": "1.5 J/m²"}}}, "work_of_adhesion_J_per_m2": 2.79, "work_to_part_J_per_m2": 2.95, "work_to_part_before_sides_relax_J_per_m2": 3.68, "work_to_part_by_PET_MAD_J_per_m2": 2.3, "given_back_as_sides_relax_J_per_m2": {"film": 0.52, "ceramic": 0.21}, "contact_angle_degrees": 0, "metal_surface_energy_J_per_m2": 1.39, "ceramic_surface_energy_mean_of_both_faces_J_per_m2": 3.06, "first_layer_above_highest_ceramic_atom_angstrom": 1.65, "first_layer_to_nearest_ceramic_atom": {"Au–W": {"least_angstrom": 2.61, "mean_angstrom": 2.8, "film_atoms": 12, "film_atoms_near_the_least": 10, "near_means_within_angstrom": 0.35}, "Au–C": {"least_angstrom": 2.18, "mean_angstrom": 3.13, "film_atoms": 12, "film_atoms_near_the_least": 2, "near_means_within_angstrom": 0.35}}, "in_the_top_angstrom_of_a_cell_of_the_bare_face": "3 W and 3 C", "area_angstrom2": 98.1, "film_principal_strains": [0.039, -0.0637], "angle_as_laid_between_film_shortest_in_plane_bond_and_face_shortest_repeat_degrees": 12.4, "k_mesh": [3, 2, 1], "crystals": ["W₂C is indexed in Pbcn, with a = 4.710 Å, b = 6.064 Å, c = 5.195 Å, as DFT relaxed it. It started from the Materials Project's entry mp-2034, which PET-MAD relaxed first."], "structure_relaxed_by_PET_MAD": {"cell_angstrom": [[3.849, 6.997, 0.0], [-10.176, 6.997, 0.0], [0.0, 0.0, 27.537]], "elements": ["W", "W", "W", "W", "C", "C", "C", "C", "W", "W", "W", "W", "C", "C", "C", "C", "W", "W", "W", "W", "W", "W", "W", "W", "W", "W", "W", "W", "C", "C", "C", "C", "W", "W", "W", "W", "C", "C", "C", "C", "W", "W", "W", "W", "W", "W", "W", "W", "W", "W", "W", "W", "C", "C", "C", "C", "W", "W", "W", "W", "C", "C", "C", "C", "W", "W", "W", "W", "W", "W", "W", "W", "Au", "Au", "Au", "Au", "Au", "Au", "Au", "Au", "Au", "Au", "Au", "Au", "Au", "Au", "Au", "Au", "Au", "Au", "Au", "Au", "Au", "Au", "Au", "Au", "Au", "Au", "Au", "Au", "Au", "Au", "Au", "Au", "Au", "Au", "Au", "Au", "Au", "Au", "Au", "Au", "Au", "Au", "Au", "Au", "Au", "Au", "Au", "Au"], "positions_angstrom": [[0.336, 6.706, 5.623], [-6.677, 6.706, 5.623], [-7.534, 11.707, 5.773], [-4.371, 4.711, 5.773], [-7.973, 8.263, 5.622], [-0.96, 8.263, 5.622], [0.563, 4.571, 5.5], [-6.449, 4.571, 5.5], [-1.43, 4.457, 6.158], [-4.593, 11.454, 6.158], [0.819, 2.601, 6.373], [-2.344, 9.598, 6.373], [-6.062, 12.998, 6.308], [-2.898, 6.001, 6.308], [-4.443, 9.376, 6.342], [-1.279, 2.38, 6.342], [-6.515, 9.366, 6.717], [-3.351, 2.369, 6.717], [-4.382, 7.369, 6.924], [2.631, 7.369, 6.924], [-8.5, 7.06, 7.44], [-1.487, 7.06, 7.44], [0.806, 5.139, 7.73], [-6.206, 5.139, 7.73], [-6.546, 11.927, 8.267], [-3.382, 4.931, 8.267], [-1.152, 3.022, 8.517], [-4.316, 10.019, 8.517], [-6.398, 9.852, 8.732], [-3.234, 2.855, 8.732], [2.195, 6.405, 8.719], [-4.818, 6.405, 8.719], [-8.479, 9.723, 8.983], [-1.467, 9.723, 8.983], [-6.231, 7.821, 9.302], [0.782, 7.821, 9.302], [0.277, 4.201, 9.532], [-2.887, 11.198, 9.532], [-8.317, 7.7, 9.532], [-1.305, 7.7, 9.532], [-0.225, 0.548, 9.774], [-3.394, 7.554, 9.764], [-1.185, 5.64, 10.047], [-8.203, 5.638, 10.049], [1.762, 5.306, 10.524], [-5.27, 5.332, 10.498], [-6.261, 10.53, 10.741], [-3.028, 3.54, 10.72], [-0.239, 3.163, 11.246], [-3.407, 10.134, 11.221], [-8.135, 8.255, 11.608], [-1.13, 8.273, 11.567], [-0.076, 1.073, 11.793], [-3.231, 8.061, 11.79], [-0.08, 3.851, 13.338], [-3.16, 10.79, 13.412], [-5.346, 7.913, 12.052], [1.651, 7.912, 11.971], [-6.24, 12.989, 12.322], [-3.061, 5.956, 12.155], [-6.748, 9.413, 12.552], [0.332, 9.425, 12.504], [1.856, 5.926, 12.61], [-5.135, 5.938, 12.623], [-0.228, 5.775, 12.682], [-7.208, 5.686, 12.556], [1.994, 3.877, 13.014], [-4.996, 3.872, 12.865], [-5.254, 10.572, 13.304], [-2.151, 3.661, 13.411], [-0.023, 1.852, 13.677], [-3.058, 8.79, 13.681], [0.62, 5.848, 15.701], [2.149, 9.383, 15.806], [-0.267, 8.2, 14.439], [-2.474, 8.552, 16.257], [1.667, 13.124, 14.836], [-0.205, 11.116, 15.427], [-3.635, 11.401, 15.544], [-6.474, 11.15, 15.566], [-1.494, 15.366, 15.152], [-4.251, 14.255, 14.571], [3.276, 6.836, 15.458], [5.191, 9.843, 15.779], [2.324, 4.864, 17.858], [4.246, 8.162, 17.839], [1.502, 7.643, 17.852], [-1.116, 6.83, 17.842], [3.521, 11.053, 17.777], [0.819, 10.55, 17.955], [-1.92, 10.9, 17.644], [-4.431, 9.467, 17.887], [-0.03, 13.354, 17.649], [-2.685, 13.586, 16.894], [-5.069, 12.389, 17.817], [-3.271, 16.02, 17.856], [0.652, 5.914, 19.987], [2.576, 9.412, 19.987], [-0.082, 8.829, 19.987], [-2.741, 8.246, 19.987], [1.842, 12.327, 19.987], [-0.816, 11.744, 19.987], [-3.474, 11.161, 19.987], [-6.133, 10.578, 19.987], [-1.55, 14.66, 19.987], [-4.208, 14.076, 19.987], [3.31, 6.497, 19.987], [5.234, 9.995, 19.987], [2.348, 4.748, 22.037], [4.272, 8.246, 22.037], [1.614, 7.663, 22.037], [-1.044, 7.08, 22.037], [3.538, 11.161, 22.037], [0.88, 10.578, 22.037], [-1.778, 9.995, 22.037], [-4.437, 9.412, 22.037], [0.146, 13.493, 22.037], [-2.512, 12.91, 22.037], [-5.17, 12.327, 22.037], [-3.246, 15.826, 22.037]]}, "structure_relaxed_by_DFT": {"cell_angstrom": [[3.849, 6.997, 0.0], [-10.176, 6.997, 0.0], [0.0, 0.0, 27.537]], "elements": ["W", "W", "W", "W", "C", "C", "C", "C", "W", "W", "W", "W", "C", "C", "C", "C", "W", "W", "W", "W", "W", "W", "W", "W", "W", "W", "W", "W", "C", "C", "C", "C", "W", "W", "W", "W", "C", "C", "C", "C", "W", "W", "W", "W", "W", "W", "W", "W", "W", "W", "W", "W", "C", "C", "C", "C", "W", "W", "W", "W", "C", "C", "C", "C", "W", "W", "W", "W", "W", "W", "W", "W", "Au", "Au", "Au", "Au", "Au", "Au", "Au", "Au", "Au", "Au", "Au", "Au", "Au", "Au", "Au", "Au", "Au", "Au", "Au", "Au", "Au", "Au", "Au", "Au", "Au", "Au", "Au", "Au", "Au", "Au", "Au", "Au", "Au", "Au", "Au", "Au", "Au", "Au", "Au", "Au", "Au", "Au", "Au", "Au", "Au", "Au", "Au", "Au"], "positions_angstrom": [[0.336, 6.706, 5.623], [-6.677, 6.706, 5.623], [-7.534, 11.707, 5.773], [-4.371, 4.711, 5.773], [-7.973, 8.263, 5.622], [-0.96, 8.263, 5.622], [0.563, 4.571, 5.5], [-6.449, 4.571, 5.5], [-1.43, 4.457, 6.158], [-4.593, 11.454, 6.158], [0.819, 2.601, 6.373], [-2.344, 9.598, 6.373], [-6.062, 12.998, 6.308], [-2.898, 6.001, 6.308], [-4.443, 9.376, 6.342], [-1.279, 2.38, 6.342], [-6.515, 9.366, 6.717], [-3.351, 2.369, 6.717], [-4.382, 7.369, 6.924], [2.631, 7.369, 6.924], [-8.5, 7.06, 7.44], [-1.487, 7.06, 7.44], [0.806, 5.139, 7.73], [-6.206, 5.139, 7.73], [-6.546, 11.927, 8.267], [-3.382, 4.931, 8.267], [-1.152, 3.022, 8.517], [-4.316, 10.019, 8.517], [-6.398, 9.852, 8.732], [-3.234, 2.855, 8.732], [2.195, 6.405, 8.719], [-4.818, 6.405, 8.719], [-8.479, 9.723, 8.983], [-1.467, 9.723, 8.983], [-6.231, 7.821, 9.302], [0.782, 7.821, 9.302], [0.277, 4.201, 9.532], [-2.887, 11.198, 9.532], [-8.317, 7.7, 9.532], [-1.305, 7.7, 9.532], [-0.23, 0.562, 9.77], [-3.398, 7.568, 9.762], [-1.177, 5.641, 10.056], [-8.189, 5.638, 10.066], [1.771, 5.306, 10.488], [-5.246, 5.308, 10.485], [-6.225, 10.562, 10.735], [-3.036, 3.568, 10.712], [-0.242, 3.176, 11.246], [-3.402, 10.165, 11.238], [-8.145, 8.269, 11.599], [-1.148, 8.297, 11.556], [-0.08, 1.1, 11.788], [-3.236, 8.085, 11.772], [-0.099, 3.857, 13.339], [-3.192, 10.807, 13.406], [-5.347, 7.98, 12.06], [1.641, 7.962, 11.937], [-6.285, 13.004, 12.286], [-3.076, 5.984, 12.172], [-6.758, 9.469, 12.557], [0.305, 9.439, 12.539], [1.802, 5.984, 12.561], [-5.17, 5.965, 12.563], [-0.272, 5.768, 12.649], [-7.253, 5.751, 12.571], [1.974, 3.92, 12.969], [-5.017, 3.893, 12.865], [-5.296, 10.625, 13.336], [-2.167, 3.655, 13.416], [0.026, 1.869, 13.673], [-3.055, 8.82, 13.662], [0.788, 5.906, 15.557], [2.129, 9.238, 15.717], [-0.274, 8.264, 14.444], [-2.506, 8.521, 16.228], [1.732, 13.165, 14.826], [-0.255, 11.329, 15.402], [-3.294, 11.677, 15.403], [-6.043, 10.871, 15.827], [-1.424, 15.14, 15.123], [-4.08, 14.39, 14.675], [3.506, 6.524, 15.121], [5.404, 10.029, 15.611], [2.34, 4.907, 17.726], [4.219, 8.181, 17.487], [1.521, 7.662, 17.804], [-1.021, 6.72, 17.621], [3.557, 10.99, 17.571], [0.847, 10.557, 17.809], [-1.915, 10.775, 17.574], [-4.472, 9.485, 17.803], [0.106, 13.332, 17.594], [-2.562, 13.549, 17.187], [-5.071, 12.519, 17.752], [-3.354, 16.022, 17.785], [0.617, 5.977, 19.82], [2.542, 9.475, 19.82], [-0.117, 8.892, 19.82], [-2.775, 8.309, 19.82], [1.808, 12.391, 19.82], [-0.85, 11.808, 19.82], [-3.509, 11.224, 19.82], [-6.167, 10.641, 19.82], [-1.584, 14.723, 19.82], [-4.243, 14.14, 19.82], [3.276, 6.56, 19.82], [5.2, 10.058, 19.82], [2.313, 4.811, 21.87], [4.238, 8.309, 21.87], [1.58, 7.726, 21.87], [-1.079, 7.143, 21.87], [3.504, 11.224, 21.87], [0.846, 10.641, 21.87], [-1.813, 10.058, 21.87], [-4.471, 9.475, 21.87], [0.112, 13.557, 21.87], [-2.547, 12.974, 21.87], [-5.205, 12.391, 21.87], [-3.28, 15.889, 21.87]]}, "work_of_adhesion_is_capped": "The calculated work to part is larger than the metal's own work of cohesion, so the work of adhesion is the latter. The work to part is the interface's, and a margin of under about 0.1 J/m² doesn't settle which would break first.", "notes_on_the_results": {"warnings": ["In every placing that PET-MAD tried, some atom left its layer, so this interface is not abrupt."]}, "run_times": ["search of a film's placings with PET-MAD (120 atoms): 116 s on 16 vCPUs (AMD EPYC).", "r²SCAN+rVV10 relaxation of a slab, 5 runs (48 to 120 atoms): 54 to 1,252 s each on 16 vCPUs (AMD EPYC, Intel Xeon)."]}